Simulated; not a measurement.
{"series": "Loss of C2H4 from M(acac)(C2H4)2 as a neutral molecule, in the gas", "what_changes": "the central atom, M", "about": "These values are gathered from the members' own records, and the series may have further members that aren't given here. A pair of members is compared in the methods that have both. The methods disagree on it if two put it in opposite orders, each by more than any stated margin, and it's otherwise too close to tell if one is within that margin. Signs are counted likewise. A percentage is null where the mean size is within the margin. Agreement between methods doesn't show that they're right.", "quantities": [{"quantity": "the reaction's enthalpy at 298 K, in kJ/mol", "methods_and_checks": ["Single points, in Gaussian bases, on PBE0-D3(BJ) structures, with shared vibrational and spin–orbit terms. CCSD(T) is in a triple-zeta basis, with MP2's correction to quadruple zeta. A member may never have been made. The check that follows covers only the members that are marked as within it. On 25 measured binding enthalpies of neutral ligands (mostly CO on transition metals, and amines and ethers on group 13), ωB97M-V is off by a mean of 13 kJ/mol (12%), and misses the marks that were set beforehand."], "members": [{"member": "Co(acac)(C2H4)2", "note": "It's within the check. The methods disagree on the spin of Co(acac)(C2H4)2: the singlet is lower in ωB97M(2). Every value is for the triplet.", "ωB97M-V": 49.6, "PBE0-D3(BJ)": 55.5, "r²SCAN-D4": 70.4, "ωB97M(2)": 70.3, "CCSD(T)": 60.5}, {"member": "Rh(acac)(C2H4)2", "ωB97M-V": 163.0, "PBE0-D3(BJ)": 175.7, "r²SCAN-D4": 190.0, "ωB97M(2)": 188.3, "CCSD(T)": 184.6}], "agreement": {"margin": 4.0, "all methods": {"on_each_member's_sign": {"agree": 2, "disagree": 0}, "on_each_pair's_order": {"agree": 1, "disagree": 0}}, "PBE0-D3(BJ) against ωB97M-V": {"on_each_member's_sign": {"agree": 2, "disagree": 0}, "on_each_pair's_order": {"agree": 1, "disagree": 0}, "mean_difference": 9.3, "mean_absolute_difference_as_percent_of_the_mean_size": 8.7, "mean_absolute_difference_in_changes_between_members_as_percent_of_their_mean_size": 6.0}, "r²SCAN-D4 against ωB97M-V": {"on_each_member's_sign": {"agree": 2, "disagree": 0}, "on_each_pair's_order": {"agree": 1, "disagree": 0}, "mean_difference": 23.9, "mean_absolute_difference_as_percent_of_the_mean_size": 22.5, "mean_absolute_difference_in_changes_between_members_as_percent_of_their_mean_size": 5.5}, "ωB97M(2) against ωB97M-V": {"on_each_member's_sign": {"agree": 2, "disagree": 0}, "on_each_pair's_order": {"agree": 1, "disagree": 0}, "mean_difference": 23.0, "mean_absolute_difference_as_percent_of_the_mean_size": 21.6, "mean_absolute_difference_in_changes_between_members_as_percent_of_their_mean_size": 4.1}, "CCSD(T) against ωB97M-V": {"on_each_member's_sign": {"agree": 2, "disagree": 0}, "on_each_pair's_order": {"agree": 1, "disagree": 0}, "mean_difference": 16.2, "mean_absolute_difference_as_percent_of_the_mean_size": 15.3, "mean_absolute_difference_in_changes_between_members_as_percent_of_their_mean_size": 9.4}}}]}